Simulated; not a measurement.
{"formula": "Lu2Sc3S6", "space_group": "C2/m", "property": "electric field gradients and quadrupole couplings", "method": {"name": "r²SCAN", "program": "dft", "known_error": "In our tests on 74 crystals, 83 quadrupole couplings of various elements lay typically 10% from the measured ones, and within 25% four times in five, though small ones can be far off."}, "notes": ["The gradients are for atoms at rest. Vzz is the tensor's principal value of largest size. A coupling is the size of eQVzz/h, for the isotope's tabulated quadrupole moment Q (Stone, IAEA, INDC(NDS)-0833, 2021). A site's number counts its element's sites in the structure's order.", "Spin–orbit coupling is left out, which can move the gradients at and beside Lu. In our tests it moved some heavy elements' by next to nothing, and Bi's in Bi₂Se₃ by over half."], "caution": "Some of these results are doubtful; see the notes after them.", "values": {"sites": {"Lu": {"Vzz_1e21_V_per_m2": 0.91, "asymmetry": 0.08, "isotope": "175Lu", "quadrupole_coupling_size_MHz": 76.4, "highest_NQR_line_MHz": 16.4}, "Sc1": {"Vzz_1e21_V_per_m2": -1.29, "asymmetry": 0.41, "Vzz_axis": "towards a neighbouring S", "isotope": "45Sc", "quadrupole_coupling_size_MHz": 6.86, "highest_NQR_line_MHz": 1.45}, "Sc2": {"Vzz_1e21_V_per_m2": 1.02, "asymmetry": 0.11, "Vzz_axis": "towards a neighbouring S", "isotope": "45Sc", "quadrupole_coupling_size_MHz": 5.43, "highest_NQR_line_MHz": 1.16}, "S1": {"Vzz_1e21_V_per_m2": -0.82, "asymmetry": 0.44, "isotope": "33S", "quadrupole_coupling_size_MHz": 1.37, "highest_NQR_line_MHz": 0.708}, "S2": {"Vzz_1e21_V_per_m2": -1.37, "asymmetry": 0.25, "isotope": "33S", "quadrupole_coupling_size_MHz": 2.31, "highest_NQR_line_MHz": 1.17}}}, "structure": {"cell": {"a": 6.433, "b": 11.117, "c": 6.487, "beta": 109.3}, "sites": [["Lu", "4g", 0, 0.1661, 0], ["Sc", "2c", 0, 0, 0.5], ["Sc", "4h", 0, 0.3372, 0.5], ["S", "4i", 0.2531, 0, 0.2534], ["S", "8j", 0.2472, 0.1668, 0.7421]], "relaxed_in": "r²SCAN", "starting_structure": "a guess, made by putting other elements into another crystal's structure, and relaxing or resizing it with learned potentials"}, "ground_state": {"method": "r²SCAN", "program": "dft", "energy_above_hull_meV_per_atom": 0, "magnetic_order": "none"}, "notes_on_the_results": {"notes": ["At Lu, S1 and S2, a coarser mesh of k-points may change the gradient by up to a quarter, or by 0.04 × 10²¹ V/m² where it is small."]}, "run_times": {"this_property": ["r²SCAN single point with electric field gradients, 2 runs (11 atoms): 13 s (8×8×8 k-mesh) and 35 s (840 k-points) on 16 vCPUs (Intel Xeon)."]}}